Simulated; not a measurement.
{"material": "HfO2 with Ba on 3.12% of the cation sites and compensating vacancies on 1.56% of the O sites, as a (001) film at +3% biaxial strain", "series": ["Fluorite oxides with 1 Ba on cation sites and 1 anion vacancy, in a cell of 32 formula units, as a (001) film at +3% strain: the host changes", "HfO2 with 1 X on cation sites and 1 anion vacancy, in a cell of 32 formula units, as a (001) film at +3% strain: the element X changes", "HfO2 with 1 Ba on cation sites and 1 anion vacancy, in a cell of 32 formula units, as a (001) film: the strain changes"], "method": "Plane-wave PAW DFT in our DFT code, with static nuclei, in a neutral periodic cell of 32 formula units, Hf31BaO63. Structures were searched with the learned potential PET-MAD, which also proposed the steps, and relaxed on r²SCAN+rVV10's forces at the k-point (¼, ¼, ¼). Values in r²SCAN, PBEsol and LDA are each relaxed again in that functional, on its own lattice, and HSE06's are single points on the r²SCAN+rVV10 structures. Energies, gaps and charges are taken on four k-points that include Γ, after a search for lower electronic states, which also tries spin in the main method, and in the others if the gap is narrow. A gap is between the last filled and the first empty level there, a defect's included. The smooth cutoff is centred at 570 eV, or 510 eV in HSE06. The film is a bulk cell with no surfaces, whose plane is held at this strain from the same composition's stress-free polar phase (positive is tensile). It can stretch and shear out of that plane. The polar phase's long axis is a, its polar and spacer layers alternate along b, and its polar axis is c. Space groups are those of the pure oxides. Each phase was tested for a plateau by relaxing its atoms further, towards 0.001 eV/Å, and then its cell if they moved, and any fall of over 0.5 meV per formula unit was kept. The cations are in one fixed quasi-random arrangement. Coordinations are Hoppe's effective ones, with their weighted bond lengths. PET-MAD tried each compensating vacancy or guest anion on each site in turn, separately in each stress-free phase. The search for the tetragonal phase leans against forms in which Hf and Zr lose their eighth bond, and of two searches for a sevenfold phase, one that keeps it whole is preferred to one that half collapses. Each rival phase is clamped to the same plane, in the lowest of the orientations that fit it best. The polar phase has the film's named orientation, and is listed again in its own lowest one, which is the fair match for its rivals. Lattices are in the first one's axes. The orientations that are tried follow the pure phase's shape and symmetry, so with dopants or vacancies an untried one can lie lower. The other methods keep the main one's orientations, which needn't be their lowest, as the functionals differ in how far they favour a denser one. A phase that wasn't found may last in an orientation that fits less well. Two cells' levels are lined up by the mean electrostatic potential at their O atoms. There is no vibrational, surface or interface energy.", "known_errors": ["The checks against measurements give mean differences, for r²SCAN+rVV10 unless another method is named. Our marks were set beforehand. A value's is in brackets, and changes between compositions or stresses have to be within 50% of their size, with 80% going the right way.", "The polar phase's lattice constants, against measured ones of HfO2 with Ce, Y or Zr and of ZrO2: 0.6% off on 16 values (mark 1%). This met our marks.", "The HSE06 gap, against a film of Hf0.5Zr0.5O2: 6% too high on 1 value (mark 10%). This met our marks.", "The tetragonal phase's energy over the monoclinic's at 0 K, against the heats of that change in hot HfO2 and ZrO2: 28% too high on 2 values (mark 30%); the change is 98% off. This missed our marks.", "Whether the dopants with which one lab found a high remanent polarisation (Y, La, Sr, Ba, Nd, Sm and Er) favour polar over monoclinic HfO2, at 6.25%, more than those with a low one (Al, Ga, In, Mg, Co and Ni): 42 of 42 pairs go the right way. This met our marks. The order within either group wasn't tested.", "Which way HfO2's phases move with more Y, Sr, Ba, Mg or Ce, against experiment: 5 of 6 go the right way. This met our marks. The wrong one is Mg's.", "Other dopants weren't checked, nor the effects of vacancies or strain.", "VASP's r²SCAN+rVV10 differs by 6% on 23 energies (of 36 meV per formula unit on average).", "In undoped crystals, on 33 energies (of 47 meV per formula unit on average), the differences from the RPA are 6% for r²SCAN+rVV10, 33% for r²SCAN, 13% for PBEsol, 35% for LDA and 50% for HSE06.", "A doped cell's stress-free phases are searched twice, the second time harder. So a lower form may remain.", "Another quasi-random arrangement of the dopants changed 84 energies between phases by 24% on average, and 28 meV per formula unit at most."], "doubts": ["Some of these results are doubtful; see the notes after them."], "energy_over_the_polar_phase_meV_per_formula_unit": {"monoclinic (P2₁/c)": {"r²SCAN+rVV10": -88.2, "PBEsol": -102.6, "LDA": -96.6, "HSE06": -100.4, "methods_agree_on_the_sign": "yes among these, but the polar phase isn't kept in r²SCAN"}, "antipolar orthorhombic (Pbca)": {"r²SCAN+rVV10": -41.2, "PBEsol": -37.0, "LDA": -44.0, "HSE06": -23.9, "methods_agree_on_the_sign": "yes among these, but the polar phase isn't kept in r²SCAN"}, "best-oriented polar": {"r²SCAN+rVV10": -28.7, "PBEsol": -26.1, "LDA": -27.1, "HSE06": -23.2, "methods_agree_on_the_sign": "yes among these, but the polar phase isn't kept in r²SCAN"}}, "lowest_of_these": {"r²SCAN+rVV10": "monoclinic", "PBEsol": "monoclinic", "LDA": "monoclinic", "HSE06": "monoclinic"}, "changes": {"from": "HfO2 with Ba on 3.12% of the cation sites and compensating vacancies on 1.56% of the O sites, as a (001) film at 0% biaxial strain", "the monoclinic (P2₁/c) phase's energy over that of the polar phase in the film's named orientation, in meV per formula unit": {"r²SCAN+rVV10": -63.9, "PBEsol": -63.8, "LDA": -67.7, "HSE06": -58.2, "methods_agree_on_the_sign": "yes among these, but the polar phase isn't kept in r²SCAN"}, "the antipolar orthorhombic (Pbca) phase's energy over that of the polar phase in the film's named orientation, in meV per formula unit": {"r²SCAN+rVV10": -22.2, "PBEsol": -20.8, "LDA": -27.0, "HSE06": -7.2, "methods_agree_on_the_sign": "yes among these, but the polar phase isn't kept in r²SCAN"}, "the best-oriented polar phase's energy over that of the polar phase in the film's named orientation, in meV per formula unit": {"r²SCAN+rVV10": -28.7, "PBEsol": -26.1, "LDA": -27.1, "HSE06": -23.2, "methods_agree_on_the_sign": "yes among these, but the polar phase isn't kept in r²SCAN"}, "the polar phase's gap, in eV": {"r²SCAN+rVV10": -0.3, "PBEsol": -0.24, "LDA": -0.34, "HSE06": -0.3, "methods_agree_on_the_sign": "yes among these, but the polar phase isn't kept in r²SCAN"}, "the polar phase's last filled and first empty levels, in eV": {"HSE06": [0.06, -0.25]}}, "phases": {"polar orthorhombic (Pca2₁)": {"search": "PET-MAD relaxed 17 starts, of which 17 kept this phase, and r²SCAN+rVV10 refined 1.", "r²SCAN+rVV10": {"a_b_c_A": [5.41, 5.17, 4.997], "angles_deg": [90.2, 89.8, 90.0], "volume_per_cation_site_A3": 34.94, "by_element": {"Ba": {"coordination": 7.0, "bond_A": 2.623, "bader_charge_e": 1.54}, "Hf": {"coordination": 6.3, "bond_A": 2.135, "bader_charge_e": 2.73}, "O": {"coordination": 3.2, "bond_A": 2.137, "bader_charge_e": -1.37}}, "mean_anion_shifts_from_fluorite_A": {"tetragonal_along_a": 0.398, "polar_along_c": 0.237, "antipolar_along_c": 0.268}, "mean_stress_in_the_plane_GPa": 10.4, "rms_shift_from_the_pure_phase_A": 0.15}, "PBEsol": {"a_b_c_A": [5.406, 5.171, 4.994], "angles_deg": [90.1, 89.6, 90.0]}, "LDA": {"a_b_c_A": [5.358, 5.128, 4.934], "angles_deg": [90.1, 89.9, 90.0]}, "gap_eV": {"r²SCAN+rVV10": 4.2, "PBEsol": 3.69, "LDA": 3.58, "HSE06": 5.28}, "lowest_sites_found": [{"what": "anion vacancy", "bonded_sites": ["Ba", "Hf", "Hf"], "nearest_dopant_A": 2.1}]}, "monoclinic (P2₁/c)": {"search": "PET-MAD relaxed 18 starts, of which 18 kept this phase, and r²SCAN+rVV10 refined 2.", "r²SCAN+rVV10": {"a_b_c_A": [5.41, 5.17, 5.086], "angles_deg": [90.2, 99.4, 90.0], "volume_per_cation_site_A3": 35.08, "by_element": {"Ba": {"coordination": 5.7, "bond_A": 2.535, "bader_charge_e": 1.54}, "Hf": {"coordination": 6.5, "bond_A": 2.127, "bader_charge_e": 2.72}, "O": {"coordination": 3.3, "bond_A": 2.13, "bader_charge_e": -1.36}}, "mean_stress_in_the_plane_GPa": 3.2}, "r²SCAN": {"a_b_c_A": [5.427, 5.184, 5.103], "angles_deg": [90.2, 99.5, 90.0]}, "PBEsol": {"a_b_c_A": [5.406, 5.171, 5.089], "angles_deg": [90.2, 99.7, 90.0]}, "LDA": {"a_b_c_A": [5.358, 5.128, 5.044], "angles_deg": [90.2, 99.8, 90.0]}, "gap_eV": {"r²SCAN+rVV10": 4.54, "r²SCAN": 4.57, "PBEsol": 3.96, "LDA": 3.9, "HSE06": 5.65}, "last_filled_and_first_empty_levels'_shifts_from_the_polar_phase_eV": {"HSE06": [-0.03, 0.34]}, "lowest_sites_found": [{"what": "anion vacancy", "bonded_sites": ["Ba", "Hf", "Hf"], "nearest_dopant_A": 2.1}]}, "antipolar orthorhombic (Pbca)": {"search": "PET-MAD relaxed 17 starts, of which 17 kept this phase, and r²SCAN+rVV10 refined 1.", "r²SCAN+rVV10": {"a_b_c_A": [5.41, 5.17, 4.89], "angles_deg": [89.8, 89.7, 90.0], "volume_per_cation_site_A3": 34.19, "by_element": {"Ba": {"coordination": 7.4, "bond_A": 2.656, "bader_charge_e": 1.55}, "Hf": {"coordination": 6.6, "bond_A": 2.147, "bader_charge_e": 2.73}, "O": {"coordination": 3.3, "bond_A": 2.145, "bader_charge_e": -1.37}}, "mean_stress_in_the_plane_GPa": 9.7}, "r²SCAN": {"a_b_c_A": [5.427, 5.184, 4.908], "angles_deg": [89.8, 89.7, 90.0]}, "PBEsol": {"a_b_c_A": [5.406, 5.171, 4.889], "angles_deg": [89.8, 89.7, 90.0]}, "LDA": {"a_b_c_A": [5.358, 5.128, 4.842], "angles_deg": [89.8, 89.7, 90.0]}, "gap_eV": {"r²SCAN+rVV10": 4.58, "r²SCAN": 4.6, "PBEsol": 4.02, "LDA": 3.97, "HSE06": 5.72}, "last_filled_and_first_empty_levels'_shifts_from_the_polar_phase_eV": {"HSE06": [-0.17, 0.27]}, "lowest_sites_found": [{"what": "anion vacancy", "bonded_sites": ["Ba", "Hf", "Hf"], "nearest_dopant_A": 2.0}]}, "tetragonal (P4₂/nmc)": {"search": "PET-MAD relaxed 1 start, of which 0 kept this phase, and r²SCAN+rVV10 refined 1.", "not_found": "In r²SCAN+rVV10 it distorted past our own limits for counting it as that phase. It ended 0.41 Å rms from the pure tetragonal phase, with 4 atoms over 0.7 Å from its sites, and 40% of the way to the polar phase. That end lies at +51.8 meV per formula unit from the polar phase."}, "non-polar orthorhombic (Pbcn)": {"search": "PET-MAD relaxed 1 start, of which 0 kept this phase, and r²SCAN+rVV10 refined 1.", "not_found": "In r²SCAN+rVV10 it relaxed to a structure nearer to the polar phase. It ended 0.14 Å rms from the pure polar phase, with 0 atoms over 0.7 Å from its sites, and 14% of the way to the Pbcn phase. That end lies at -28.7 meV per formula unit from the polar phase."}, "best-oriented polar": {"search": "PET-MAD relaxed 18 starts, of which 18 kept this phase, and r²SCAN+rVV10 refined 1.", "r²SCAN+rVV10": {"a_b_c_A": [5.41, 5.17, 4.944], "angles_deg": [90.1, 90.0, 90.0], "volume_per_cation_site_A3": 34.57, "by_element": {"Ba": {"coordination": 6.8, "bond_A": 2.613, "bader_charge_e": 1.54}, "Hf": {"coordination": 6.4, "bond_A": 2.132, "bader_charge_e": 2.73}, "O": {"coordination": 3.2, "bond_A": 2.133, "bader_charge_e": -1.37}}, "mean_stress_in_the_plane_GPa": 7.6}, "r²SCAN": {"a_b_c_A": [5.427, 5.184, 4.977], "angles_deg": [90.1, 90.0, 90.0]}, "PBEsol": {"a_b_c_A": [5.406, 5.171, 4.942], "angles_deg": [90.1, 90.0, 90.0]}, "LDA": {"a_b_c_A": [5.358, 5.128, 4.887], "angles_deg": [90.1, 89.9, 90.0]}, "gap_eV": {"r²SCAN+rVV10": 4.53, "r²SCAN": 4.65, "PBEsol": 3.97, "LDA": 3.91, "HSE06": 5.62}, "last_filled_and_first_empty_levels'_shifts_from_the_polar_phase_eV": {"HSE06": [-0.16, 0.18]}}}, "r²SCAN+rVV10_structure_of_the_polar_phase": {"cell_A": [[10.821, 0.0, 0.0], [0.0, 10.339, 0.0], [0.041, -0.028, 9.993]], "fractional_positions": {"Ba": "0.9906 0.9743 0.9828", "Hf": "0.0180 0.0083 0.5033; 0.9866 0.2391 0.2452; 0.9853 0.2490 0.7557; 0.0233 0.5098 0.0072; 0.0212 0.4976 0.4959; 0.9834 0.7409 0.2571; 0.9904 0.7300 0.7251; 0.2299 0.0082 0.2501; 0.2386 0.0097 0.7503; 0.2605 0.2401 0.9972; 0.2672 0.2412 0.5007; 0.2377 0.5081 0.2502; 0.2364 0.5079 0.7514; 0.2756 0.7467 0.0047; 0.2731 0.7492 0.5028; 0.5144 0.0121 0.0006; 0.5188 0.0107 0.4984; 0.4804 0.2431 0.2480; 0.4850 0.2450 0.7497; 0.5123 0.5041 0.0013; 0.5152 0.5056 0.5039; 0.4860 0.7450 0.2526; 0.4883 0.7454 0.7497; 0.7348 0.0151 0.2453; 0.7345 0.0133 0.7451; 0.7623 0.2518 0.0048; 0.7716 0.2452 0.5013; 0.7302 0.5042 0.2568; 0.7360 0.5124 0.7515; 0.7479 0.7383 0.0108; 0.7645 0.7485 0.5007", "O": "0.1411 0.1466 0.1292; 0.1078 0.1390 0.3741; 0.1446 0.1357 0.6184; 0.1226 0.1606 0.8653; 0.0708 0.4080 0.1771; 0.1850 0.4038 0.4252; 0.0727 0.4084 0.6735; 0.1865 0.4144 0.9274; 0.1486 0.6393 0.1207; 0.1057 0.6324 0.3706; 0.1428 0.6423 0.6201; 0.0992 0.6452 0.8701; 0.0804 0.8947 0.2021; 0.1874 0.9107 0.4387; 0.0673 0.9079 0.6888; 0.2049 0.9010 0.9191; 0.3878 0.1093 0.1214; 0.3599 0.1119 0.3727; 0.3945 0.1130 0.6223; 0.3626 0.1109 0.8725; 0.3206 0.3463 0.1742; 0.4334 0.3452 0.4255; 0.3205 0.3467 0.6751; 0.4322 0.3439 0.9241; 0.3952 0.6108 0.1260; 0.3574 0.6143 0.3741; 0.3932 0.6118 0.6246; 0.3588 0.6135 0.8733; 0.3273 0.8469 0.1779; 0.4362 0.8468 0.4267; 0.3267 0.8464 0.6755; 0.4473 0.8429 0.9273; 0.6328 0.1447 0.1195; 0.6098 0.1393 0.3686; 0.6424 0.1449 0.6191; 0.6040 0.1364 0.8690; 0.5691 0.4038 0.1742; 0.6814 0.4053 0.4277; 0.5713 0.4112 0.6797; 0.6833 0.4153 0.9264; 0.6363 0.6378 0.1324; 0.6044 0.6392 0.3801; 0.6438 0.6449 0.6291; 0.6057 0.6410 0.8798; 0.5773 0.9031 0.1690; 0.6844 0.9074 0.4212; 0.5741 0.9088 0.6735; 0.7065 0.9107 0.9235; 0.8721 0.1250 0.1292; 0.8621 0.1069 0.3768; 0.8954 0.1154 0.6245; 0.8442 0.1384 0.8621; 0.8224 0.3557 0.1745; 0.9330 0.3433 0.4204; 0.8206 0.3527 0.6699; 0.9304 0.3611 0.9217; 0.8923 0.6201 0.1124; 0.8507 0.6171 0.3673; 0.8917 0.6037 0.6138; 0.8526 0.6530 0.8619; 0.8270 0.8523 0.1660; 0.9356 0.8388 0.4349; 0.8266 0.8501 0.6748"}}, "notes_on_the_results": {"doubts": ["In r²SCAN, the polar phase relaxed to a structure nearer to the monoclinic phase. It ended 0.15 Å rms from the pure monoclinic phase, with 0 atoms over 0.7 Å from its sites, and 15% of the way to the tetragonal phase."]}, "run_times": ["one phase's search with PET-MAD, and its r²SCAN+rVV10 relaxations in our DFT code, 5 runs (95 atoms): 402 to 1,576 s each on 4 vCPUs (AMD EPYC).", "one phase's search with PET-MAD, and its r²SCAN+rVV10 relaxations in our DFT code, 5 runs (95 atoms): 531 to 2,092 s each on 8 vCPUs (AMD EPYC).", "tighter r²SCAN+rVV10 relaxations of the phases in our DFT code, 5 runs (95 atoms): 55 to 158 s each on 8 vCPUs (AMD EPYC, Intel Xeon).", "one phase's r²SCAN+rVV10 relaxations in our DFT code as a clamped film, with starts and steps from PET-MAD, 6 runs (95 atoms): 173 to 547 s each on 8 vCPUs (AMD EPYC, Intel Xeon).", "r²SCAN+rVV10 single points in our DFT code, with a search for lower electronic states and Bader charges (95 atoms): 1,611 s on 8 vCPUs (AMD EPYC).", "the phases, bands and saddle relaxed again in r²SCAN, in our DFT code, with steps from PET-MAD (95 atoms): 397 s on 8 vCPUs (AMD EPYC).", "tighter r²SCAN relaxations of the phases in our DFT code (95 atoms): 224 s on 8 vCPUs (Intel Xeon).", "r²SCAN single points in our DFT code, with a search for lower electronic states (95 atoms): 390 s on 8 vCPUs (Intel Xeon).", "the phases, bands and saddle relaxed again in PBEsol, in our DFT code, with steps from PET-MAD (95 atoms): 829 s on 8 vCPUs (AMD EPYC).", "tighter PBEsol relaxations of the phases in our DFT code (95 atoms): 287 s on 8 vCPUs (Intel Xeon).", "PBEsol single points in our DFT code, with a search for lower electronic states (95 atoms): 152 s on 8 vCPUs (AMD EPYC).", "the phases, bands and saddle relaxed again in LDA, in our DFT code, with steps from PET-MAD (95 atoms): 1,404 s on 8 vCPUs (Intel Xeon).", "tighter LDA relaxations of the phases in our DFT code (95 atoms): 247 s on 8 vCPUs (Intel Xeon).", "LDA single points in our DFT code, with a search for lower electronic states (95 atoms): 142 s on 8 vCPUs (AMD EPYC).", "HSE06 single points in our DFT code, with a search for lower electronic states (95 atoms): 1,818 s on 16 vCPUs (AMD EPYC)."]}